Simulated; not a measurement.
{"formula": "NdCu3Ru4O12", "space_group": "Im-3", "property": "a calculation that gave no result", "of": {"calculation": "a metal's optical spectrum", "settings": {"wavelength": 633, "thickness": 10, "windows": true}}, "method": {"name": "a metal's optical spectrum, for the crystal as relaxed in r²SCAN+U (U = 3 eV on Cu)", "program": "our DFT code"}, "notes": ["The remaining notes are on the crystal's structure and ground state.", "Nd is calculated as trivalent, with its 4f electrons held in the core, so their moment and levels are left out. Its PAW file is pslibrary's, regenerated with an added f projector that was set by agreement with VASP.", "r²SCAN+U can choose the wrong magnetic order, or give one to a crystal that really has none."], "caution": "The crystal's structure or ground state is in some doubt; see the notes after the results.", "structure": {"cell": {"a": 7.482}, "sites": [["Nd", "2a", 0, 0, 0], ["Cu", "6b", 0, 0.5, 0.5], ["Ru", "8c", 0.25, 0.25, 0.25], ["O", "24g", 0, 0.1743, 0.3035]], "relaxed_in": "r²SCAN+U (U = 3 eV on Cu)", "starting_structure": "a measured one from the Crystallography Open Database"}, "ground_state": {"method": "r²SCAN+U", "program": "our DFT code", "energy_above_hull_meV_per_atom": 22, "magnetic_order_without_4f_moments": "ferrimagnetic", "kind_of_order_is_decided_in_this_method": false}, "notes_on_the_results": {"notes": ["It was stopped before it finished.", "The remaining notes are on the crystal's structure and ground state.", "The magnetic order is undecided, since the lowest states are too close to rank with confidence.", "The crystal comes out as a metal with its U, which suits insulators: a U favours moments, and an order of charges or orbitals that would open a gap can be missed.", "The ground state leaves out spin–orbit coupling, which is strong on Ru, and can change or remove the moments, and with them the order and any gap."]}, "run_times": {"this_calculation": ["Our DFT code, r²SCAN+U single point with independent-particle optics, unfinished (20 atoms, 500 k-points, 95 empty bands, spin-polarised): 5.0 h on 16 vCPUs (AMD EPYC)."]}}